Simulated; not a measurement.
{"formula": "Rb3Ag2NiBr9", "space_group": "P-3m1", "property": "altermagnetism and spin splitting", "method": {"name": "r²SCAN+U+rVV10 (U = 2.4 eV on Ni)", "program": "dft", "known_error": "Its classing of a given order agreed with a second analysis for all 137 antiferromagnets in our tests, so it is as sure as the calculated order and structure."}, "notes": ["The remaining notes are on the crystal's structure and ground state.", "r²SCAN+U+rVV10 can choose the wrong magnetic order, or give one to a crystal that really has none."], "caution": "The crystal's structure or ground state is in some doubt; see the notes after the results.", "values": {"is_altermagnet": false, "largest_spin_moment_within_a_sphere_μB": 1.52}, "structure": {"cell": {"a": 7.433, "c": 9.143}, "sites": [["Rb", "1a", 0, 0, 0], ["Rb", "2d", "1/3", "2/3", 0.3379], ["Ag", "2d", "1/3", "2/3", 0.8293], ["Ni", "1b", 0, 0, 0.5], ["Br", "3e", 0.5, 0, 0], ["Br", "6i", 0.1607, 0.8393, 0.6606]], "relaxed_in": "r²SCAN+U+rVV10 (U = 2.4 eV on Ni)", "starting_structure": "a calculated one from the Alexandria database"}, "ground_state": {"method": "r²SCAN+U+rVV10", "program": "dft", "energy_above_hull_meV_per_atom": 34, "magnetic_order": "antiferromagnetic"}, "notes_on_the_results": {"notes": ["In the calculated order, spins are parallel out to 7.43 Å, and opposed in all of the Ni–Ni pairs at 9.14 Å and in all at 11.78 Å. The real crystal's pattern can be another.", "It isn't an altermagnet, since a translation takes one spin's atoms to the other's, which makes the two spins' bands the same at every k-point. None of the orders that were searched is one.", "The remaining notes are on the crystal's structure and ground state.", "The ground state's Fermi level lies about 0.5 eV below a gap of about 1.2 eV, with 4 holes between them for every 30 atoms.", "The crystal comes out as a metal with its U, which suits insulators: a U favours moments, and an order of charges or orbitals that would open a gap can be missed."]}}